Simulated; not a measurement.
{"formula": "SnMoF5", "space_group": "C2/c", "property": "phonon spectrum", "method": {"name": "harmonic phonons by finite displacements in r²SCAN+U", "program": "Our DFT code for the forces and phonopy 4.13 for the interpolation, with our own scripts for the force constants and sums", "known_error": "In our tests of r²SCAN, 11 of 136 crystals with a measured structure had an imaginary mode, and in 7 crystals whose lowest mode was at 20i to 73i cm⁻¹, VASP's lay within 9 cm⁻¹ of it."}, "notes": ["The force constants are from frozen waves at 6 distinct wavevectors, on a superlattice that is at least 10 Å across.", "The LO–TO splitting is from Born charges and ε∞ found by perturbation theory in our DFT code with PBEsol+U, on the crystal as relaxed in PBEsol+U, with a U of 4.38 eV on Mo, so the longitudinal modes and the highest frequency are less sure than the rest.", "The zone's boundary is listed only where a wave doubles the cell.", "The dispersion's lines are in the reciprocal axes of the conventional cell, and run from Γ up to the wave that doubles the primitive cell. A point with * is interpolated, which is least sure for the lowest branches, and can make a real mode imaginary. At ζ = 0 the longitudinal modes have their shift for that direction.", "A negative frequency is an imaginary one.", "Wavevectors q are in the reciprocal axes of the conventional cell.", "The values leave out spin–orbit coupling.", "The remaining notes are on the crystal's structure and ground state.", "The gap in r²SCAN+U may be too narrow, but a U on Mo or W can also open a gap in a crystal that is really a metal.", "r²SCAN+U can choose the wrong magnetic order, or give one to a crystal that really has none."], "caution": "Some of these results are doubtful; see the notes after them.", "values": {"has_imaginary_modes": true, "most_imaginary_frequency_cm-1": -73, "most_imaginary_at": "Γ", "highest_frequency_cm-1": 571, "optical_frequencies_at_gamma_cm-1": [-73, 39, 65, 94, 99, 102, 112, 123, 127, 135, 141, 158, 172, 177, 180, 182, 186, 188, 218, 219, 233, 239, 254, 266, 275, 281, 287, 305, 368, 401, 413, 422, 422, 430, 445, 457, 462, 511, 567], "frequencies_at_zone_boundary_cm-1": {"q = (1, 0, 0)": [-50, -9, 51, 53, 57, 69, 82, 98, 111, 112, 127, 130, 136, 143, 152, 152, 154, 163, 180, 185, 198, 207, 209, 236, 237, 247, 260, 269, 284, 304, 335, 377, 402, 406, 431, 434, 448, 452, 462, 487, 509, 561], "q = (1/2, 1/2, 1/2)": [35, 49, 59, 64, 72, 81, 88, 89, 106, 110, 117, 119, 137, 141, 147, 152, 160, 164, 186, 193, 198, 209, 221, 229, 239, 255, 268, 273, 303, 310, 316, 323, 408, 410, 416, 425, 440, 454, 486, 487, 555, 558], "q = (0, 0, 1/2)": [38, 38, 47, 47, 62, 62, 85, 85, 103, 103, 118, 118, 136, 136, 168, 168, 182, 182, 193, 193, 210, 210, 222, 222, 262, 262, 274, 274, 296, 296, 323, 323, 412, 412, 422, 422, 438, 438, 481, 481, 570, 570], "q = (1/2, 1/2, 0)": [40, 53, 53, 57, 72, 82, 86, 92, 98, 99, 102, 123, 133, 135, 147, 159, 166, 175, 176, 181, 206, 211, 221, 229, 250, 254, 269, 269, 290, 294, 317, 366, 403, 414, 420, 421, 431, 454, 462, 523, 535, 563], "q = (1, 0, 1/2)": [55, 55, 65, 65, 70, 70, 88, 88, 113, 113, 123, 123, 128, 128, 148, 148, 162, 162, 179, 179, 193, 193, 224, 224, 254, 254, 271, 271, 302, 302, 336, 336, 408, 408, 432, 432, 457, 457, 464, 464, 548, 548]}, "dispersion_cm-1": {"(ζ, 0, 0)": {"ζ = 0": [-73, 0, 0, 0, 39, 65, 94, 99, 102, 115, 127, 135, 141, 143, 158, 172, 177, 180, 182, 188, 202, 219, 228, 233, 239, 254, 266, 275, 287, 294, 305, 368, 405, 413, 422, 430, 445, 457, 462, 511, 530, 567], "ζ = 1/2*": [34, 44, 51, 52, 72, 76, 87, 92, 94, 99, 120, 120, 136, 147, 155, 161, 163, 168, 180, 181, 207, 208, 215, 227, 253, 256, 267, 267, 276, 300, 320, 374, 403, 413, 417, 427, 449, 461, 462, 508, 524, 563], "ζ = 1": [-50, -9, 51, 53, 57, 69, 82, 98, 111, 112, 127, 130, 136, 143, 152, 152, 154, 163, 180, 185, 198, 207, 209, 236, 237, 247, 260, 269, 284, 304, 335, 377, 402, 406, 431, 434, 448, 452, 462, 487, 509, 561]}, "(0, ζ, 0)": {"ζ = 0": [-73, 0, 0, 0, 39, 65, 94, 99, 103, 112, 123, 127, 141, 155, 158, 172, 177, 180, 182, 186, 191, 218, 219, 235, 239, 254, 266, 276, 281, 287, 307, 383, 401, 413, 422, 422, 439, 445, 462, 511, 554, 567], "ζ = 1/2*": [-65, 25, 36, 47, 50, 67, 99, 99, 109, 110, 115, 126, 135, 143, 156, 157, 162, 174, 180, 185, 189, 217, 226, 230, 239, 254, 254, 279, 286, 300, 320, 367, 400, 404, 425, 432, 437, 446, 462, 514, 536, 564], "ζ = 1": [-50, -9, 51, 53, 57, 69, 82, 98, 111, 112, 127, 130, 136, 143, 152, 152, 154, 163, 180, 185, 198, 207, 209, 236, 237, 247, 260, 269, 284, 304, 335, 377, 402, 406, 431, 434, 448, 452, 462, 487, 509, 561]}, "(0, 0, ζ)": {"ζ = 0": [-73, 0, 0, 0, 65, 69, 94, 99, 102, 112, 127, 133, 135, 141, 158, 172, 177, 182, 182, 188, 218, 219, 233, 239, 242, 254, 266, 275, 285, 287, 305, 368, 408, 413, 422, 428, 430, 445, 457, 511, 552, 567], "ζ = 1/4*": [-50, 22, 24, 46, 61, 63, 93, 94, 99, 108, 125, 129, 135, 136, 161, 177, 179, 182, 183, 188, 213, 219, 225, 229, 251, 269, 269, 272, 289, 292, 302, 355, 410, 413, 419, 427, 432, 442, 464, 501, 561, 570], "ζ = 1/2": [38, 38, 47, 47, 62, 62, 85, 85, 103, 103, 118, 118, 136, 136, 168, 168, 182, 182, 193, 193, 210, 210, 222, 222, 262, 262, 274, 274, 296, 296, 323, 323, 412, 412, 422, 422, 438, 438, 481, 481, 570, 570]}}, "density_of_states": {"bin_width_cm-1": 40, "percent_of_modes": [3, 11, 11, 12, 11, 9, 9, 6, 2, 1, 11, 6, 2, 3, 2], "percent_imaginary": 0.7}, "mean_frequency_cm-1": null, "zero_point_energy_meV_per_atom": null, "vibrational_entropy_J_per_K_mol_atoms": null, "isochoric_heat_capacity_J_per_K_mol_atoms": null}, "structure": {"cell": {"a": 7.388, "b": 7.553, "c": 7.712, "beta": 98.44}, "sites": [["Sn", "4e", 0, 0.5402, 0.25], ["Mo", "4a", 0, 0, 0], ["F", "4e", 0, 0.1028, 0.25], ["F", "8f", 0.0974, 0.2369, 0.6168], ["F", "8f", 0.2702, 0.0703, 0.0103]], "relaxed_in": "r²SCAN+U (U = 2.7 eV on Mo)", "starting_structure": "a calculated one from the Alexandria database"}, "ground_state": {"method": "r²SCAN+U", "program": "our DFT code", "energy_above_hull_meV_per_atom": 25, "magnetic_order": "antiferromagnetic"}, "notes_on_the_results": {"notes": ["There are imaginary modes at 2 of the 6 wavevectors that were calculated. The lowest calculated mode is 73i cm⁻¹ at Γ. It has 95% of its kinetic energy on F. F moves furthest. So the crystal would distort at 0 K, unless zero-point motion prevents it. Heat can make such a structure stable, which harmonic phonons can't show.", "The optical frequencies at Γ are without the shift of the longitudinal modes, which takes none above the highest.", "The sums over the modes don't count as values, since they need every mode to be real. With every imaginary mode, which is 0.7% of all, taken as a real one of the same size, the sums over the zone give a mean frequency of 239 cm⁻¹, a zero-point energy of 44.4 meV per atom, and at 298 K an entropy of 29.1 and a heat capacity of 21.8 J/(K·mol of atoms). The lowest gap in the spectrum runs from 383 to 397 cm⁻¹.", "The forces are those of its calculated antiferromagnetic order at 0 K.", "The remaining notes are on the crystal's structure and ground state.", "The crystal's relaxation moved far from the starting structure."]}, "run_times": {"this_property": ["Our DFT code, r²SCAN+U single point, 108 runs (spin-polarised): from 9 s (14 atoms, 64 k-points) to 39 s (28 atoms, 32 k-points) on 16 vCPUs, summing to 40 min.", "Our DFT code, PBEsol+U single point (14 atoms, 45 k-points, spin-polarised): 14 s on 4 vCPUs (AMD EPYC).", "Our DFT code, PBEsol+U single point (14 atoms, 192 k-points, spin-polarised): 13 s on 16 vCPUs (AMD EPYC).", "Our DFT code, PBEsol+U relaxation (14 atoms, 45 k-points, spin-polarised, 8 steps): 13 s on 16 vCPUs (AMD EPYC).", "Our DFT code, PBEsol+U single point with band energies, 3 runs (14 atoms, 192 k-points, spin-polarised): from 14 s (bands at 48 k-points) to 20 s (bands at 177 k-points) on 16 vCPUs (AMD EPYC), summing to 52 s.", "Our DFT code, PBEsol+U DFPT permittivity and Born charges with their ground state (14 atoms, 45 k-points, further k-points of its own for the field's response, spin-polarised): 40 s on 16 vCPUs (AMD EPYC).", "phonopy, phonon spectrum and thermal properties from given force constants (14 atoms): 4 s on 4 vCPUs (AMD EPYC).", "phonopy, phonon density of states from given force constants (14 atoms): 2 s on 4 vCPUs (AMD EPYC).", "phonopy, phonon dispersion from given force constants (14 atoms): 1 s on 4 vCPUs (AMD EPYC).", "Together these used 11 vCPU-hours."]}}